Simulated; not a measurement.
{"formula": "Ti3PdZn2", "space_group": "Pmmm", "property": "electric field gradients and quadrupole couplings", "method": {"name": "r²SCAN", "program": "our DFT code", "known_error": "In our tests on 74 crystals, none a known magnet or with a U, 83 quadrupole couplings lay typically 10% from the measured ones, but small ones can be far off, and in four salts with nearly degenerate d orbitals Fe's Mössbauer splittings were mostly 1.6 to 3 times too large."}, "notes": ["The gradients are for atoms at rest. Vzz is the tensor's principal value of largest size. A coupling is the size of eQVzz/h, for the isotope's tabulated quadrupole moment Q (Stone, IAEA, INDC(NDS)-0833, 2021). A site's number counts its element's sites in the structure's order.", "The gradient at Pd is what is left of large parts that cancel. In our repeats of gradients over 0.3 × 10²¹ V/m² that passed our other checks, our DFT code's and VASP's sizes differed by over a quarter at 3 of 36 sites of Pd and 12 of 55 of Pt.", "The gradients are those of the magnetic state, whose order, uneven filling of the orbitals or slight distortion can give a site a gradient or an asymmetry that the structure's symmetry forbids. Where it makes a site's atoms differ, the largest is given. An NQR line leaves out the hyperfine field of that order, which would split it.", "The remaining notes are on the crystal's structure and ground state.", "r²SCAN can give a metal moments that are too large, or that the real one lacks, and can choose the wrong order."], "caution": "Some of these results are doubtful; see the notes after them.", "values": {"sites": {"Ti1": {"Vzz_1e21_V_per_m2": 2.05, "asymmetry": 0.14, "isotope": "49Ti", "quadrupole_coupling_size_MHz": 12.2, "highest_NQR_line_MHz": 2.62}, "Ti2": {"Vzz_1e21_V_per_m2": 1.5, "asymmetry": 0.26, "isotope": "49Ti", "quadrupole_coupling_size_MHz": 8.97, "highest_NQR_line_MHz": 1.91}, "Pd": {"Vzz_1e21_V_per_m2": 1.86, "asymmetry": 0.38, "isotope": "105Pd", "quadrupole_coupling_size_MHz": 29.7, "highest_NQR_line_MHz": 8.66}, "Zn": {"Vzz_1e21_V_per_m2": -4.82, "asymmetry": 0.07, "Vzz_axis": "along b", "isotope": "67Zn", "quadrupole_coupling_size_MHz": 14.2, "highest_NQR_line_MHz": 4.26}}}, "structure": {"cell": {"a": 2.809, "b": 3.895, "c": 8.441}, "sites": [["Ti", "1a", 0, 0, 0], ["Ti", "2q", 0, 0, 0.3326], ["Pd", "1h", 0.5, 0.5, 0.5], ["Zn", "2t", 0.5, 0.5, 0.1675]], "relaxed_in": "r²SCAN", "starting_structure": "a calculated one from the Alexandria database"}, "ground_state": {"method": "r²SCAN", "program": "our DFT code", "energy_above_hull_meV_per_atom": 26, "magnetic_order": "antiferromagnetic"}, "notes_on_the_results": {"notes": ["At Ti1, Ti2 and Pd, a coarser mesh of k-points may change the gradient by up to a quarter, or by 0.04 × 10²¹ V/m² where it is small.", "The remaining notes are on the crystal's structure and ground state.", "The crystal's relaxation began in space group P4/mmm with 6 atoms in the primitive cell, and didn't keep that symmetry.", "Against the structure on which the magnetic orders were first compared, the lowest one's relaxation strains the crystal by up to 19.0%."]}, "run_times": {"this_property": ["Our DFT code, r²SCAN single point with electric field gradients, 2 runs (12 atoms, spin-polarised): 24 s (500 k-points) and 99 s (1,020 k-points) on 16 vCPUs (Intel Xeon)."]}}